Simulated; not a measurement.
{"formula": "NaPmS2", "space_group": "R-3m", "property": "band gap", "method": {"name": "HSE06, without phonons or spin–orbit coupling", "program": "our DFT code", "known_error": "In our tests on six semiconductors with 4f electrons in the core, HSE06's gap was narrower than the measured one, mostly an edge of absorption, by 0.35 eV on average and by up to 0.6."}, "notes": ["Real 4f levels can lie within the gap, and absorb light below it.", "Coordinates of k are in the reciprocal axes of the conventional cell.", "The remaining notes are on the crystal's structure and ground state.", "Pm is calculated as trivalent, with its 4f electrons held in the core, so their moment and levels are left out. Its PAW file is pslibrary's, regenerated with an added f projector that was set by agreement with VASP."], "caution": "The crystal's structure or ground state is in some doubt; see the notes after the results.", "values": {"band_gap_eV": 3.1, "gap_type": "indirect", "valence_top_at": "Γ", "conduction_bottom_at": "zone-boundary point k = (0, 0.5, 1)", "least_direct_gap_eV": 3.79, "least_direct_gap_at": "zone-boundary point k = (0, 0.5, 1)"}, "structure": {"cell": {"a": 4.092, "c": 19.912}, "sites": [["Na", "3a", 0, 0, 0], ["Pm", "3b", 0, 0, 0.5], ["S", "6c", 0, 0, 0.2447]], "relaxed_in": "r²SCAN", "starting_structure": "a calculated one from the Alexandria database"}, "ground_state": {"method": "r²SCAN", "program": "our DFT code", "energy_above_hull_meV_per_atom": 0, "band_gap_eV": 2.56, "magnetic_order_without_4f_moments": "none"}, "notes_on_the_results": {"notes": ["The remaining notes are on the crystal's structure and ground state.", "Learned potentials relaxed some other structures of this formula and put them higher, and DFT didn't calculate them, so one may still be lower."]}, "run_times": {"this_property": ["Our DFT code, HSE06 single point with band energies (4 atoms, 108 k-points, bands at 2 k-points): 26 s on 16 vCPUs (Intel Xeon)."]}}